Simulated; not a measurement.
{"formula": "Ce4CO3", "space_group": "R-3m", "property": "band gap", "method": {"name": "HSE06, without phonons or spin–orbit coupling", "program": "dft", "known_error": "In our tests HSE06 left no gap in two magnets that are measured to have one of about 1 eV or more."}, "notes": ["The calculation keeps the crystal's symmetry, so it could miss a gap that needs orbitals or charges to order, or atoms to pair.", "The remaining notes are on the crystal's structure and ground state.", "r²SCAN leaves the 4f electron of trivalent Ce at the Fermi level, which can make an insulator a metal. A partly filled 4f shell has several states in r²SCAN, and a calculation can end in one that is up to 0.1 eV per atom above the lowest.", "Without a U, r²SCAN can turn an insulating oxide or halide with moments into a metal.", "r²SCAN can give a metal moments that are too large, or that the real one lacks, and can choose the wrong order."], "caution": "Some of these results are doubtful; see the notes after them.", "values": {"band_gap_eV": 0.0, "sizes_of_the_largest_moments_within_atomic_spheres_μB": {"Ce": 0.94}}, "structure": {"cell": {"a": 3.602, "c": 34.914}, "sites": [["Ce", "6c", 0, 0, 0.1255], ["Ce", "6c", 0, 0, 0.375], ["C", "3a", 0, 0, 0], ["O", "3b", 0, 0, 0.5], ["O", "6c", 0, 0, 0.2467]], "relaxed_in": "r²SCAN", "starting_structure": "a calculated one from the Alexandria database"}, "ground_state": {"method": "r²SCAN", "program": "dft", "energy_above_hull_meV_per_atom": 37, "band_gap_eV": 0.0, "magnetic_order": "antiferromagnetic"}, "notes_on_the_results": {"notes": ["HSE06's state is the lower of two that were found with the d or f orbitals filled differently, by 3 meV per atom."]}, "run_times": {"this_property": ["HSE06 single point with band energies, 2 runs (16 atoms, 64 k-points, bands at 13 k-points, spin-polarised): 29 to 49 min each on 16 vCPUs (Intel Xeon).", "PBEsol+U single point, 2 runs (16 atoms, 15 k-points, spin-polarised): 30 to 33 s each on 4 vCPUs.", "PBEsol+U search for the lowest filling of the orbitals (16 atoms, 15 k-points, spin-polarised, light settings): 1.9 min on 4 vCPUs (Intel Xeon 6975P-C).", "Together these used 21 vCPU-hours."]}}